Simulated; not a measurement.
{"formula": "LaCu3Rh4O12", "space_group": "Im-3", "property": "dielectric response", "method": {"name": "r²SCAN perturbation theory, at 0 K", "program": "dft", "known_error": "In our tests against measurements, in r²SCAN, electronic permittivities were typically 5% off (81 crystals)."}, "notes": ["The remaining notes are on the crystal's structure and ground state.", "r²SCAN puts Cu's and Ag's filled d levels too high, so such a compound's gap is typically 0.8 to 1.5 eV too narrow, and can close."], "caution": "Some of these results are doubtful; see the notes after them.", "structure": {"cell": {"a": 7.447}, "sites": [["La", "2a", 0, 0, 0], ["Cu", "6b", 0, 0.5, 0.5], ["Rh", "8c", 0.25, 0.25, 0.25], ["O", "24g", 0, 0.1667, 0.3114]], "relaxed_in": "r²SCAN", "starting_structure": "a calculated one from the Alexandria database"}, "values": {"static_permittivity": null, "electronic_permittivity": null, "ionic_permittivity": null, "refractive_index": null, "principal_refractive_indices": null, "birefringence": null, "reflectance_below_the_gap": null, "electronic_polarisability_Å3_per_formula_unit": null, "static_permittivity_tensor": null, "electronic_permittivity_tensor": null, "born_charges_e": null, "infrared_active_frequencies_cm-1": null, "permittivity_that_each_adds": null, "other_optical_frequencies_cm-1": null, "highest_polar_longitudinal_frequency_cm-1": null}, "ground_state": {"method": "r²SCAN", "program": "dft", "energy_above_hull_meV_per_atom": 0, "magnetic_order": "none"}, "notes_on_the_results": {"notes": ["The k-mesh may be coarse for the vibrations. It wasn't refined further, since a small error in their forces would change the static permittivity by under 4%.", "The numbers that follow are only as calculated, and are too unsure to count as results. In r²SCAN the gap is only 0.05 eV, under our limit of 0.1 eV, below which the response to a field may not be converged.", "Electronic permittivity ε∞, with the ions held: 36.70. Well below the gap and above the vibrations, the mean gives a refractive index of 6.058. The least direct gap is only 0.11 eV in r²SCAN, whose gaps are usually too narrow, so the electronic permittivity and the figures that grow with it may be too large. In our tests r²SCAN's ε∞ was 7% above measurement in GaAs, but 29% in Cu₂O, whose band edge has d states.", "Born charges in e, as means over directions: La +4.72, Cu +1.86 (principal values −0.01, +1.22 and +4.37), Rh −0.24 (principal values −1.85, −1.85 and +2.98), O −0.78 (principal values −1.61, −1.07 and +0.34).", "Static permittivity, with the ions free and the cell held: 43.3. Of the 6.59 that the ions add to the mean permittivity, 3.36 comes from the vibration at 124 cm⁻¹ (kinetic energy 70% La, 15% Rh and 11% Cu), 1.02 from that at 284 cm⁻¹ (50% Rh and 46% O) and 0.96 from that at 311 cm⁻¹ (54% Cu, 31% Rh and 14% O). The polar vibrations' mean frequency, weighted by what each adds and taken over inverse squares, is 157 cm⁻¹.", "Optical vibrations at Γ, without the longitudinal shift, run from 124 to 664 cm⁻¹, and number 57. The lowest optical vibration's kinetic energy is 70% La, 15% Rh and 11% Cu, and the highest one's 88% O. With the field that a long polar wave brings, the highest frequency in any direction is 664 cm⁻¹."]}, "run_times": {"this_property": ["r²SCAN DFPT Γ-point phonons, permittivity and Born charges with their ground state (20 atoms, 6×6×6 k-mesh, 13×13×13 k-mesh for the density and further k-points of its own for the field's response): 4.7 min on 16 vCPUs (Intel Xeon)."]}}